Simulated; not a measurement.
{"formula": "Y3AlVS7", "space_group": "P6_3", "property": "lattice thermal conductivity", "of": {"temperature_K": 600}, "method": {"name": "the phonons' Boltzmann equation with three-phonon, four-phonon and isotope scattering but none by spins, and wave-like tunnelling between branches, on forces from r²SCAN", "program": "The DFT code, phono3py 4.13 and FourPhonon 1.3, with our own scripts for the force constants", "known_error": "In our test of r²SCAN near 300 K on 44 crystals that are bonded in three dimensions, it lay typically 13% above single crystals' measured values and 50% above polycrystals', and one in ten was off by a factor of 2. None of those was a metal or a magnet, or held hydrogen."}, "notes": ["The crystal is taken as perfectly ordered, and any mixing of its elements on one kind of site, as in a solid solution, would usually lower the conductivity, and greatly if their masses differ widely.", "The conductivity is a mean over directions, for the perfect lattice as it is at 0 K, whether or not that survives to this temperature.", "The force constants were fitted to the forces in 58 randomly displaced supercells, with Born charges found by perturbation theory with PBEsol+U, on the crystal as relaxed in that, with a U of 2.4 eV on V.", "The forces are those of the antiferromagnetic state that was calculated, at 0 K. Heat that the spins carry is left out, and so is their scattering of phonons. That scattering would lower the lattice's part, above all where the spins are disordered. In our test at 300 K, MnF₂, MnO and MnTe, and NiO and Fe₂O₃ with a U, came out at 0.7 to 1.4 times their measured conductivities, but Cr₂O₃ at 3.4 times.", "The strongest bonds set the cubic forces' share, which says little of a loosely held atom.", "The carriers' medians are weighted by the heat that each mode carries, and that of the free path needn't be the product of the other two. These medians follow whichever modes still carry the heat, so more scattering can raise them.", "Branches are counted from the lowest at each wavevector.", "The phonons' mesh has 225 wavevectors, and a listed mode's share of the heat is that of all its equivalent wavevectors together. The modes nearest Γ also stand for the longer waves that the mesh misses, so their shares, and those of the lowest frequencies, depend on the mesh.", "Tunnelling between branches is in the conductivity, and is left out of the shares of the heat and of the medians.", "An element's sites are numbered in the order in which the structure lists them.", "The heat capacity and the diffusivity too are the vibrations' alone.", "Wavevectors q are in the reciprocal axes of the conventional cell.", "The remaining notes are on the crystal's structure and ground state.", "r²SCAN can choose the wrong magnetic order, or give one to a crystal that really has none."], "caution": "The crystal's structure or ground state is in some doubt; see the notes after the results.", "values": {"conductivity_W_per_m_K": 1.2, "conductivity_by_axis_W_per_m_K": {"a": 0.97, "b": 0.97, "c": 1.6}, "isotopically_pure_conductivity_W_per_m_K": 1.2, "conductivity_in_100_nm_grains_W_per_m_K": 1.0, "conductivity_by_axis_within_one_100_nm_grain_W_per_m_K": {"a": 0.85, "b": 0.85, "c": 1.4}, "frequency_below_which_heat_is_carried_in_100_nm_grains_cm-1": {"50%": 50, "90%": 155}, "percent_of_heat_by_the_lowest_three_branches_in_100_nm_grains": 72, "lattice_thermal_diffusivity_mm2_per_s": 0.61, "isochoric_heat_capacity_MJ_per_m3_K": 1.95, "heat_carriers": {"median_free_path_nm": 16, "median_speed_km_per_s": 2.8, "median_lifetime_ps": 4.7, "percent_of_heat_capacity_that_carries_half_the_heat": 0.5}, "frequency_below_which_heat_is_carried_cm-1": {"50%": 45, "90%": 134}, "percent_of_heat_by_frequency_cm-1": {"0 to 40": 37, "40 to 60": 34, "60 to 80": 10, "80 to 100": 4, "100 to 120": 4, "120 to 140": 2, "140 to 160": 2, "160 to 180": 2, "180 to 200": 1, "over 200": 5}, "percent_of_heat_by_branch": {"1": 29, "2": 25, "3": 24, "4": 3, "5": 1, "6": 1, "7 to 72": 18}, "modes_that_carry_the_most_heat": [{"branch": 3, "at": "q = (0, 0, 1/9)", "equivalent_wavevectors": 2, "frequency_cm-1": 33, "speed_km_per_s": 5.4, "lifetime_ps": 24, "percent_of_heat": 8.8}, {"branch": 1, "at": "q = (1/5, 0, 1/9)", "equivalent_wavevectors": 12, "frequency_cm-1": 30, "speed_km_per_s": 2.8, "lifetime_ps": 12, "percent_of_heat": 7.3}, {"branch": 3, "at": "q = (1/5, 0, 1/9)", "equivalent_wavevectors": 12, "frequency_cm-1": 54, "speed_km_per_s": 4.5, "lifetime_ps": 3.8, "percent_of_heat": 6.2}, {"branch": 3, "at": "q = (1/5, 0, 0)", "equivalent_wavevectors": 6, "frequency_cm-1": 42, "speed_km_per_s": 4.6, "lifetime_ps": 5.7, "percent_of_heat": 6.0}, {"branch": 2, "at": "q = (1/5, 0, 0)", "equivalent_wavevectors": 6, "frequency_cm-1": 27, "speed_km_per_s": 3.3, "lifetime_ps": 10, "percent_of_heat": 5.5}, {"branch": 2, "at": "q = (1/5, 0, 1/9)", "equivalent_wavevectors": 12, "frequency_cm-1": 32, "speed_km_per_s": 3.0, "lifetime_ps": 7.4, "percent_of_heat": 5.5}, {"branch": 1, "at": "q = (1/5, 0, 0)", "equivalent_wavevectors": 6, "frequency_cm-1": 26, "speed_km_per_s": 3.0, "lifetime_ps": 10.0, "percent_of_heat": 4.5}, {"branch": 1, "at": "q = (1/5, 0, 2/9)", "equivalent_wavevectors": 12, "frequency_cm-1": 43, "speed_km_per_s": 2.9, "lifetime_ps": 6.3, "percent_of_heat": 3.3}], "heat_capacity_weighted_anharmonic_linewidth_percent_of_frequency": 3.4, "cubic_forces_at_classical_thermal_displacements_percent_of_harmonic": 24, "four_phonon_percent_of_heat_carrying_phonons_scattering": 10, "tunnelling_percent_of_conductivity": 27}, "structure": {"cell": {"a": 9.629, "c": 6.156}, "sites": [["Y", "6c", 0.1535, 0.3789, 0], ["Al", "2b", "1/3", "2/3", 0.4254], ["V", "2a", 0, 0, 0.3406], ["S", "2b", "1/3", "2/3", 0.788], ["S", "6c", 0.0919, 0.5712, 0.2707], ["S", "6c", 0.1029, 0.2365, 0.5932]], "relaxed_in": "r²SCAN", "starting_structure": "a guess, made by putting other elements into another crystal's structure, and relaxing or resizing it with learned potentials"}, "ground_state": {"method": "r²SCAN", "program": "dft", "energy_above_hull_meV_per_atom": 0, "magnetic_order": "antiferromagnetic"}, "notes_on_the_results": {"notes": ["The conductivity would be 8% higher without four-phonon scattering, and unchanged in the relaxation-time approximation.", "Our own correction for the longest sound waves, which phono3py's mesh samples poorly, gives 13% of the conductivity.", "The grains' walls are taken to scatter every phonon. The conductivity in grains includes 0.32 W/(m K) of tunnelling, which was calculated again with the walls' scattering added to the modes' widths. The values by axis within one grain include tunnelling.", "Tunnelling isn't calculated again for the mean values without four-phonon scattering and with one isotope of each element, but is held at 0.32 W/(m K).", "By the fitted force constants, the lowest optical mode at Γ is 64 cm⁻¹, moving the atoms mostly perpendicular to c, with 82% of its kinetic energy on Y and 17% on S; and the lowest mode of the waves that double the cell, at M, is 53 cm⁻¹, moving the atoms mostly perpendicular to c, with 59% of its kinetic energy on Y and 30% on S (16% on S3 and 13% on S2). A mode can be low because its atoms are heavy, so these shares needn't show which atom is held most loosely.", "A separate calculation of its harmonic spectrum, by frozen waves, found no imaginary mode at its own wavevectors.", "The remaining notes are on the crystal's structure and ground state.", "Without a U, the gap in r²SCAN of a compound with moments on an open d shell can be several times too narrow."]}, "run_times": {"this_property": ["Drawing of randomly displaced supercells: 2 s on 4 vCPUs (Intel Xeon).", "r²SCAN single point, 62 runs (spin-polarised): from 15 s (72 atoms, 6 k-points) to 2.5 min (120 atoms, 12 k-points) on 16 vCPUs (AMD EPYC), summing to 38 min.", "PBEsol+U single point (24 atoms, 36 k-points, spin-polarised): 35 s on 4 vCPUs (AMD EPYC).", "PBEsol+U single point (24 atoms, 96 k-points, spin-polarised): 17 s on 16 vCPUs (AMD EPYC).", "PBEsol+U relaxation (24 atoms, 36 k-points, spin-polarised, 7 steps): 23 s on 16 vCPUs (AMD EPYC).", "PBEsol+U single point with band energies, 3 runs (24 atoms, 96 k-points, spin-polarised): from 41 s (bands at 60 k-points) to 67 s (bands at 84 k-points) on 16 vCPUs (AMD EPYC), summing to 2.5 min.", "PBEsol+U DFPT permittivity and Born charges with their ground state (24 atoms, 45 k-points, further k-points of its own for the field's response, spin-polarised): 88 s on 16 vCPUs (AMD EPYC).", "phono3py and FourPhonon, phonon Boltzmann transport with three-phonon scattering and randomly sampled four-phonon processes, after a fit of force constants to given forces (24 atoms, 225 three-phonon q-points): 2.7 min on 16 vCPUs (AMD EPYC).", "Together these used 12 vCPU-hours."]}}